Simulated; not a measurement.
{"formula": "Mg2Sn2As3P", "space_group": "C2", "property": "point defect", "of": {"defect": "Al on Mg's site"}, "method": {"name": "HSE06 supercell at one k-point, with the atoms held where r²SCAN+rVV10 left them after a search in PBEsol, and corrected for its size", "program": "VASP 6.6.1, with our DFT code for the band gap and the permittivities, and pydefect 0.10.1 for the correction", "known_error": "Twenty donors' levels were 0.13 eV from measured ones on average, but the eight deeper than 0.1 eV were 0.3 off and the worst 1.2."}, "notes": ["Charges from +1 to −1 were calculated, in a supercell of 48 atoms whose images lie 11.2 Å apart. There, at one mean-value k-point, away from Γ, VASP relaxed eleven defect structures with PBEsol, and then, with r²SCAN+rVV10, the best at each charge that the defect held. A relaxation stops, often at its first step in the second functional, once it is predicted to gain under 4 meV more in the first or 8 meV in the second, and that gain is counted. One that runs out of steps may have up to 50 meV left. The size correction (after Kumagai and Oba) uses a static permittivity of 11.3 to 12.2 by axis.", "Only the nearest neighbours are listed, so longer bonds may be left out.", "A shallow level's depth isn't the hybrid's own, since the model takes its mass and permittivity from the study in r²SCAN.", "The remaining notes are on the crystal's structure and ground state.", "The gap in r²SCAN+rVV10 is typically 20 to 30% too narrow, by our tests."], "caution": "Some of these results are doubtful; see the notes after them.", "structure": {"cell": {"a": 13.186, "b": 6.044, "c": 6.004, "beta": 116.86}, "sites": [["Mg", "4c", 0.121, 0, 0.8629], ["Sn", "4c", 0.1242, 0.5105, 0.3777], ["As", "2a", 0, 0.2578, 0], ["As", "4c", 0.2502, 0.2579, 0.7533], ["P", "2b", 0, 0.7493, 0.5]], "relaxed_in": "r²SCAN+rVV10", "starting_structure": "a calculated one from the Open Quantum Materials Database"}, "values": {"host_band_gap_eV": 1.49, "stable_charges": [1, 0], "transition_levels": [{"charges": "+1/0", "above_valence_band_eV": 1.47, "below_conduction_band_eV": 0.01, "kind": "shallow donor"}]}, "ground_state": {"method": "r²SCAN+rVV10", "program": "our DFT code", "energy_above_hull_meV_per_atom": 2, "magnetic_order": "none"}, "notes_on_the_results": {"notes": ["VASP then ran HSE06 on two of the defect's structures and on the perfect cell, with the atoms held. Those are the states that were stable in r²SCAN or might become so, and the hybrid hasn't tested any other charge. The valence-band top is the perfect cell's highest level, moved by r²SCAN's step from its k-point to the true top, and the gap of 1.5 eV is HSE06's by our DFT code. These values leave out spin–orbit coupling, which narrows the ground state's gap by 0.05 eV.", "As the Fermi level rises through the gap, the defect's charge goes from +1 to 0. (+1/0) is shallow: no deeper state of its electron was found, and a hydrogen-like model with a calculated band mass of 0.13 free-electron masses binds it by roughly 0.013 eV. No negative state was found to be stable in the gap.", "Counting from the valence-band top, the study from r²SCAN+rVV10's energies, in the same gap, has (+1/0) shallow, about 0.013 eV from the conduction-band bottom by a hydrogen-like model.", "At a charge of +1, it has 1 P at 2.42 Å and 3 As at 2.50 Å, where Mg had 1 P at 2.54 Å and 3 As at 2.61 Å.", "At a charge of −1 the extra electrons spread widely from each of the search's usual starting structures that settled in PBEsol, whose conduction band lies too low. So four distorted starting structures were relaxed again at a k-point where that band lies 0.12 eV higher. The lowest structure that kept those electrons localised gave no such state back at the usual k-point, with its atoms held. A DX centre isn't ruled out."]}, "run_times": {"this_property": ["Our DFT code, r²SCAN single point, 2 runs (8 atoms): 10 s (50 k-points) and 17 s (200 k-points) on 4 vCPUs (AMD EPYC).", "Our DFT code, r²SCAN single point with band energies, 3 runs (8 atoms): from 8 s (50 k-points, bands at 5 k-points) to 20 s (50 k-points, bands at 106 k-points) on 4 vCPUs (AMD EPYC), summing to 47 s.", "Our DFT code, HSE06 single point with band energies (8 atoms, 75 k-points, bands at 3 k-points): 2.0 min on 16 vCPUs (AMD EPYC).", "Our DFT code, r²SCAN DFPT Γ-point phonons, permittivity and Born charges with their ground state (8 atoms, 120 k-points, 8×8×8 k-mesh for the density and further k-points of its own for the field's response): 2.8 min on 16 vCPUs (AMD EPYC).", "pydefect, finite-size charge corrections, 18 runs: 2 to 4 s each on 4 vCPUs (AMD EPYC), summing to 53 s.", "Its runs, timed or not, include those on the perfect crystal, and the semilocal search for the defect's structures."]}}